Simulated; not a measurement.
{"formula": "Bi4Si3O12", "space_group": "I-43d", "property": "the elastic constants, and the bulk, shear and Young's moduli", "method": {"name": "small strains, starting from the crystal as relaxed in revTPSS", "program": "VASP 6.6.1", "run_in": "revTPSS", "as_run": ["VASP strained the relaxed crystal, in revTPSS."], "in_general": "The cell is strained slightly along each independent direction, its atoms are relaxed, and the elastic constants are read from the stresses, in the ground state's own method and magnetic order. The moduli are Hill's means for a dense polycrystal at 0 K. They say how a perfect crystal gives at first, and nothing of when it yields or breaks. Our DFT code, VASP or ABINIT gives the forces and stresses, and our own scripts fit the constants to them. Outside our DFT code they also relax the atoms, and they correct VASP's stress for its cutoff."}, "notes": ["VASP strained the relaxed crystal, in revTPSS."], "values": {"bulk_modulus_in_GPa": 62, "shear_modulus_in_GPa": 53, "Young's_modulus_in_GPa": 124}, "structure": {"cell": {"a": 10.312}, "sites": [["Bi", "16c", 0.0818, 0.0818, 0.0818], ["Si", "12a", 0.375, 0, 0.25], ["O", "48e", 0.0384, 0.1191, 0.6892]], "relaxed_in": "revTPSS", "starting_structure": "a measured one from the Crystallography Open Database"}, "notes_on_the_results": {"notes": ["Elastic constants in GPa (atoms relaxed under strains of about 1%): C₁₁ = 138, C₁₂ = 24.5, C₄₄ = 50.6.", "A polycrystal, by Hill's mean: bulk modulus 62.3 GPa, shear modulus 53.0 GPa, Young's modulus 124 GPa, Poisson's ratio 0.17."]}, "run_times": {"this_calculation": ["The learned potential PET-OMat, finite-difference Hessian to precondition DFT's relaxation, 3 runs (38 atoms): 13 to 21 s each on 4 vCPUs (AMD EPYC), summing to 55 s.", "VASP, revTPSS relaxation in a fixed cell for the elastic constants, 3 runs (38 atoms, 32 k-points): from 7.5 min (2 steps) to 19 min (3 steps) on 16 vCPUs (AMD EPYC), summing to 43 min.", "Together these used 12 vCPU-hours."]}}